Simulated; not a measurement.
{"material": "amorphous SiO₂/largely crystalline HfO₂ with an oxide layer of 75% Sr and 25% Ba", "family": "dipole layers between amorphous silica and largely crystalline hafnia", "design": {"dopant": "Ba", "codopant": "Sr", "share": 75}, "added_cations_1e14_per_cm2": {"Ba": 1.81, "Sr": 5.44}, "method": "Learned potentials made this structure. NEP89 quenched the two films, and PET-MAD relaxed them, and then, with every mass set to 25 u, melted the middle of the stack at 5000 K, held it at 3200 K for 4.5 ps, cooled it to 1400 K in 9 ps and then to 100 K, and relaxed it. r²SCAN at 500 eV (PAW, Γ point, dipole correction) then relaxed it for up to 12 steps, towards 0.12 eV/Å. Atoms tagged 0 stayed where the potentials put them, and those tagged 2 moved as one body. The undoped stacks' and crystalline oxides' values were calculated beforehand in the DFT code, with the same PAW files. A threshold shift is the vacuum step of a blank, which is the same stack with a layer of HfO₂, less this stack's.", "check_against_measurements": "This method missed its check: for six elements, differences between mean shifts were 0.32 V off, where 0.25 was allowed and predicting no change gives 0.44. That supports a large change's direction, and not its size. The other quantities are unchecked. No measured shift was compared for Ba. Measured with Sr alone, in other stacks: the most negative of five caps of unknown dose (Kirsch et al., Applied Physics Letters, 2008), whose shifts were 0.25 to 0.6 V in size (Sivasubramani et al., VLSI Symposium 2007).", "limits": "There is no silicon channel, gate metal or fixed charge, and the layer was put at the interface by hand. The potentials have no explicit long-range electrostatics. PET-MAD's energies favour large dipoles more than r²SCAN's do, so it probably exaggerates differences between layers. The slab's free faces can set its gap. The melt's height is fixed by an assumed volume for each oxide, which the added thickness mostly repeats.", "note": "This is one small glass. Its step scatters from glass to glass by 0.6 to 1.2 V, depending on the layer, so only the mean of many is a prediction. A state's shares are as the DFT code divides it among the atoms, and another division would give other shares.", "zero_of_the_shifts": "The blank only adds HfO₂ to HfO₂, which should shift nothing, yet its vacuum step lies 0.26 ± 0.05 V from that of the stack with no layer, for an unknown cause. So the zero of these shifts is unsure by about that much, and those from the blank were mostly more negative than the measured ones.", "threshold_shift_of_all_cells_V": {"mean": -1.08, "standard_error": 0.088, "cells": 127, "mean_from_the_stack_with_no_layer": -0.823}, "r2SCAN": {"vacuum_step_hafnia_less_silica_eV": -3.148, "slab_gap_eV": 2.513, "highest_filled_state_shares": {"O": 0.93, "Si": 0.05, "Hf": 0.0, "Sr": 0.01, "Ba": 0.01}, "lowest_empty_state_shares": {"O": 0.39, "Si": 0.0, "Hf": 0.61, "Sr": 0.0, "Ba": 0.0}, "threshold_shift_V": 2.381, "largest_force_left_eV_per_angstrom": 0.106, "dopants": {"Ba": {"effective_coordination_number": 6.13, "oxygen_bond_angstrom": 2.767, "share_of_its_oxygens_on_Si": 0.69, "share_of_its_oxygens_on_Hf": 0.38}, "Sr": {"effective_coordination_number": 5.45, "oxygen_bond_angstrom": 2.545, "share_of_its_oxygens_on_Si": 0.5, "share_of_its_oxygens_on_Hf": 0.5}}, "Si_O_Si_bridges": 44, "oxygens_on_one_Si": 9, "O_O_bonds": 0}, "structure_from_the_learned_potentials": {"cell_angstrom": [10.5, 10.5, 29.0], "elements": "O Si Si O O Si Si O O Si O O O O O O Si Si O O O O O Si O O O O O Si O O Si Si Si O O O O O Si O Si O O Si O Si O O O O O O Si Si Si O Si O Si O O O O O Si Si Si O O O O O Hf O O O O O Hf O Hf O Hf O O O O Hf O O O O O Hf O Hf Hf O Hf O O Hf Hf O O O O Hf O O Hf O O Hf Hf O Hf Hf O Hf Hf O O O Hf O O O O Hf O Hf O O Hf Hf O O O O O O Sr Sr Sr Ba O O O O Sr Sr O O O Ba O Sr", "tags": "1000100101101101111100110000111110100111001011001001100111001011001001112222122121212212112222211222212112121122122112121111112121122112221111111111111111111111", "positions_angstrom": [[1.675, 2.989, 10.887], [0.858, 0.258, 6.533], [0.683, 7.931, 6.186], [0.767, 7.976, 7.816], [9.126, 2.877, 13.531], [5.648, 7.048, 6.44], [1.409, 3.101, 6.598], [5.016, 5.604, 12.653], [6.904, 7.275, 5.388], [2.841, 0.272, 13.766], [9.125, 9.995, 12.405], [8.52, 2.298, 8.061], [7.476, 4.657, 12.416], [4.836, 0.444, 11.368], [2.857, 6.079, 7.905], [2.418, 10.176, 12.305], [3.699, 6.208, 11.946], [7.918, 3.069, 12.396], [8.866, 7.654, 11.136], [2.113, 8.785, 10.0], [10.346, 3.455, 6.34], [1.143, 9.414, 5.652], [0.767, 3.817, 15.071], [9.791, 8.949, 11.424], [4.306, 6.373, 5.784], [8.108, 4.556, 6.839], [7.948, 8.412, 7.472], [8.141, 2.042, 5.588], [8.385, 2.692, 10.855], [7.588, 2.57, 9.412], [9.041, 5.058, 15.031], [1.38, 5.457, 10.159], [6.62, 6.034, 12.452], [8.178, 8.204, 5.852], [4.981, 0.698, 9.803], [1.36, 10.481, 8.056], [1.685, 6.778, 5.658], [3.568, 1.56, 9.498], [5.237, 10.076, 8.762], [0.648, 8.308, 12.123], [8.206, 0.493, 6.141], [6.148, 6.028, 7.588], [10.041, 4.172, 14.097], [6.993, 0.261, 7.236], [6.697, 2.239, 13.012], [2.133, 8.753, 11.625], [1.627, 2.932, 8.185], [8.802, 3.104, 6.664], [10.167, 9.497, 9.904], [5.395, 8.51, 7.169], [6.852, 3.969, 9.09], [6.549, 6.682, 10.969], [3.818, 6.45, 10.354], [9.749, 0.4, 6.656], [2.838, 5.842, 6.311], [2.559, 2.782, 9.482], [7.709, 7.361, 10.04], [7.067, 8.749, 9.545], [6.639, 9.308, 7.905], [1.596, 1.596, 5.965], [1.328, 4.497, 11.509], [2.412, 4.269, 6.026], [3.119, 7.661, 12.435], [6.313, 1.67, 9.72], [9.667, 7.594, 5.662], [8.064, 9.692, 5.146], [2.86, 5.572, 9.406], [0.899, 9.18, 8.907], [7.376, 5.182, 8.157], [8.273, 6.205, 9.037], [0.133, 4.666, 12.573], [3.538, 4.09, 9.498], [4.717, 6.486, 22.042], [4.387, 8.235, 23.853], [3.238, 9.986, 23.427], [7.196, 4.736, 23.807], [8.591, 4.519, 19.374], [9.64, 8.239, 23.85], [7.238, 9.989, 21.847], [6.264, 6.439, 18.216], [0.574, 1.236, 22.32], [1.251, 4.748, 20.084], [5.831, 4.735, 22.328], [8.561, 1.422, 19.71], [3.241, 2.986, 23.425], [1.943, 4.741, 23.803], [8.859, 6.913, 18.359], [7.244, 6.48, 21.845], [8.968, 9.68, 18.707], [7.351, 10.134, 19.711], [4.714, 2.986, 22.034], [4.713, 9.989, 22.042], [9.966, 6.49, 22.037], [1.942, 1.236, 23.793], [9.639, 4.741, 23.853], [2.226, 9.953, 19.685], [4.692, 1.358, 16.497], [8.494, 6.486, 23.43], [5.829, 1.238, 22.332], [9.637, 1.232, 23.849], [8.493, 2.987, 23.435], [3.28, 1.804, 13.756], [1.989, 2.99, 21.841], [2.006, 2.854, 19.685], [5.107, 4.667, 18.045], [7.244, 2.987, 21.849], [0.968, 10.072, 18.065], [9.965, 2.99, 22.045], [0.78, 1.193, 20.208], [10.036, 1.052, 18.337], [9.959, 9.986, 22.032], [7.198, 8.236, 23.799], [7.391, 3.024, 19.8], [1.989, 9.983, 21.84], [1.993, 6.486, 21.84], [4.747, 1.285, 18.528], [7.556, 6.264, 19.691], [4.383, 1.241, 23.853], [4.842, 8.069, 18.564], [3.241, 6.485, 23.428], [0.858, 2.656, 18.065], [5.272, 9.997, 15.968], [2.068, 6.602, 19.655], [3.358, 8.226, 19.999], [6.068, 4.711, 20.165], [6.157, 10.125, 18.116], [0.58, 4.74, 22.326], [5.641, 4.645, 16.225], [1.946, 8.238, 23.797], [1.179, 6.78, 17.847], [0.786, 8.238, 20.107], [8.492, 9.985, 23.429], [7.195, 1.24, 23.808], [10.265, 8.279, 17.959], [6.369, 8.253, 20.095], [4.386, 4.732, 23.848], [0.578, 8.24, 22.322], [5.827, 8.237, 22.329], [6.25, 2.849, 18.183], [3.712, 9.917, 18.2], [3.768, 6.185, 18.588], [6.033, 1.229, 20.22], [6.946, 10.311, 15.116], [4.935, 8.09, 16.554], [7.248, 6.621, 15.823], [4.542, 2.784, 12.063], [6.954, 2.515, 15.591], [6.539, 9.595, 12.487], [2.679, 4.983, 12.327], [9.125, 1.61, 16.725], [3.602, 3.227, 18.396], [4.039, 9.789, 14.378], [10.187, 4.721, 17.301], [2.359, 2.326, 15.927], [10.109, 8.449, 16.048], [1.599, 0.071, 14.815], [6.937, 7.106, 13.569], [2.049, 7.964, 15.247], [3.279, 1.219, 19.936], [9.553, 0.035, 14.753]]}, "structure_after_r2SCAN": {"cell_angstrom": [10.5, 10.5, 29.0], "elements": "O Si Si O O Si Si O O Si O O O O O O Si Si O O O O O Si O O O O O Si O O Si Si Si O O O O O Si O Si O O Si O Si O O O O O O Si Si Si O Si O Si O O O O O Si Si Si O O O O O Hf O O O O O Hf O Hf O Hf O O O O Hf O O O O O Hf O Hf Hf O Hf O O Hf Hf O O O O Hf O O Hf O O Hf Hf O Hf Hf O Hf Hf O O O Hf O O O O Hf O Hf O O Hf Hf O O O O O O Sr Sr Sr Ba O O O O Sr Sr O O O Ba O Sr", "tags": "1000100101101101111100110000111110100111001011001001100111001011001001112222122121212212112222211222212112121122122112121111112121122112221111111111111111111111", "positions_angstrom": [[1.734, 2.967, 10.863], [0.858, 0.258, 6.533], [0.683, 7.931, 6.186], [0.767, 7.976, 7.816], [9.254, 2.831, 13.434], [5.648, 7.048, 6.44], [1.409, 3.101, 6.598], [5.092, 5.623, 12.634], [6.904, 7.275, 5.388], [3.109, 0.275, 13.618], [9.198, 9.999, 12.337], [8.52, 2.298, 8.061], [7.523, 4.602, 12.402], [4.838, 0.472, 11.353], [2.857, 6.079, 7.905], [2.499, 10.144, 12.247], [3.772, 6.194, 11.908], [8.028, 3.032, 12.32], [8.908, 7.62, 11.122], [2.13, 8.758, 9.968], [10.346, 3.455, 6.34], [1.143, 9.414, 5.652], [0.97, 3.71, 14.896], [9.839, 8.91, 11.392], [4.306, 6.373, 5.784], [8.108, 4.556, 6.839], [7.948, 8.412, 7.472], [8.141, 2.042, 5.588], [8.48, 2.702, 10.782], [7.604, 2.576, 9.39], [9.242, 4.952, 14.979], [1.452, 5.457, 10.141], [6.702, 6.006, 12.385], [8.178, 8.204, 5.852], [4.995, 0.698, 9.786], [1.36, 10.481, 8.056], [1.685, 6.778, 5.658], [3.609, 1.55, 9.423], [5.273, 10.047, 8.794], [0.697, 8.297, 12.104], [8.206, 0.493, 6.141], [6.148, 6.028, 7.588], [10.206, 4.096, 13.989], [6.993, 0.261, 7.236], [6.839, 2.153, 12.92], [2.174, 8.728, 11.582], [1.627, 2.932, 8.185], [8.802, 3.104, 6.664], [10.173, 9.489, 9.891], [5.395, 8.51, 7.169], [6.852, 3.969, 9.09], [6.614, 6.595, 10.888], [3.901, 6.427, 10.322], [9.749, 0.4, 6.656], [2.838, 5.842, 6.311], [2.595, 2.764, 9.446], [7.768, 7.336, 9.998], [7.118, 8.736, 9.553], [6.639, 9.308, 7.905], [1.596, 1.596, 5.965], [1.417, 4.476, 11.46], [2.412, 4.269, 6.026], [3.168, 7.636, 12.394], [6.342, 1.671, 9.752], [9.667, 7.594, 5.662], [8.064, 9.692, 5.146], [2.924, 5.557, 9.383], [0.899, 9.18, 8.907], [7.376, 5.182, 8.157], [8.332, 6.186, 8.994], [0.202, 4.667, 12.493], [3.587, 4.069, 9.471], [5.176, 6.391, 21.806], [4.846, 8.141, 23.616], [3.697, 9.891, 23.19], [7.655, 4.641, 23.57], [8.99, 4.431, 19.151], [10.099, 8.144, 23.614], [7.697, 9.895, 21.611], [6.661, 6.348, 17.989], [1.034, 1.142, 22.084], [1.662, 4.665, 19.866], [6.29, 4.641, 22.092], [8.971, 1.335, 19.481], [3.7, 2.891, 23.188], [2.402, 4.647, 23.566], [9.264, 6.826, 18.17], [7.703, 6.385, 21.609], [9.364, 9.59, 18.485], [7.752, 10.051, 19.465], [5.173, 2.891, 21.797], [5.172, 9.894, 21.806], [10.424, 6.395, 21.801], [2.401, 1.142, 23.556], [10.098, 4.647, 23.617], [2.633, 9.867, 19.439], [5.053, 1.3, 16.287], [8.953, 6.392, 23.194], [6.288, 1.144, 22.095], [10.096, 1.137, 23.612], [8.952, 2.892, 23.199], [3.514, 1.814, 13.581], [2.448, 2.895, 21.604], [2.406, 2.768, 19.451], [5.485, 4.588, 17.807], [7.704, 2.892, 21.612], [1.37, 9.96, 17.832], [10.424, 2.896, 21.808], [1.202, 1.091, 19.979], [10.44, 0.957, 18.108], [10.418, 9.892, 21.796], [7.657, 8.141, 23.562], [7.798, 2.932, 19.552], [2.448, 9.889, 21.603], [2.452, 6.391, 21.604], [5.145, 1.213, 18.299], [7.947, 6.175, 19.465], [4.842, 1.146, 23.616], [5.243, 7.98, 18.335], [3.7, 6.39, 23.192], [1.241, 2.578, 17.857], [5.61, 9.94, 15.757], [2.476, 6.518, 19.417], [3.771, 8.14, 19.766], [6.486, 4.616, 19.947], [6.546, 10.048, 17.89], [1.039, 4.646, 22.089], [5.934, 4.585, 15.989], [2.405, 8.143, 23.561], [1.585, 6.707, 17.616], [1.209, 8.146, 19.892], [8.951, 9.891, 23.192], [7.654, 1.146, 23.571], [10.649, 8.19, 17.731], [6.786, 8.16, 19.868], [4.844, 4.637, 23.611], [1.038, 8.145, 22.086], [6.286, 8.143, 22.092], [6.638, 2.78, 17.948], [4.11, 9.829, 17.97], [4.158, 6.105, 18.352], [6.449, 1.152, 19.99], [7.289, 10.234, 14.958], [5.286, 8.014, 16.338], [7.614, 6.644, 15.633], [4.744, 2.859, 11.919], [7.301, 2.459, 15.392], [6.652, 9.61, 12.295], [2.767, 4.956, 12.288], [9.48, 1.53, 16.555], [3.988, 3.162, 18.189], [4.349, 9.8, 14.174], [10.546, 4.646, 17.109], [2.721, 2.361, 15.731], [10.436, 8.343, 15.843], [1.949, 0.08, 14.763], [7.081, 7.1, 13.456], [2.478, 7.984, 15.152], [3.685, 1.135, 19.695], [9.888, -0.039, 14.565]]}, "run_times": ["melt and quench of 2 cells with the learned potential PET-MAD, 64 runs (160 atoms): 2,636 to 7,212 s each on 4 vCPUs (AMD EPYC, Intel Xeon).", "r²SCAN relaxation, 127 runs (160 atoms): 93 to 1,221 s each on 16 vCPUs (AMD EPYC, Intel Xeon).", "HSE06 single point, 4 runs (160 atoms): 686 to 1,504 s each on 16 vCPUs (AMD EPYC, Intel Xeon)."]}